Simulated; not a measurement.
{"property": "formation energy and charge levels of a defect in a 2D semiconductor or insulator", "host": "monolayer ZrSe₂ (1T)", "formula": "ZrSe2", "defect": "a vacancy on a site of Zr beside an adatom of H", "symbol": "v_Zr–H_ad", "series": ["Atoms on a site of Zr, beside an adatom of H, in monolayer ZrSe₂, with what is put in changing", "Monolayers with a vacancy on the site of a cation beside H as an adatom, with the host changing"], "method": "Plane-wave PAW DFT in our DFT code, on a free-standing monolayer that repeats only in its plane, with no symmetry and no vibrations. r²SCAN+rVV10 made 113 rough relaxations in a cell of 36 sites at one k-point, from different sites, remade bonds, random moves and net spins, and from the lowest neutral shapes among 120 relaxations in a learned potential. The search had no starts from the learned potential PET-MAD. In 3,051 other cases its starts gave a neutral form over 0.1 eV (4% of a typical gap) below the other first starts' in 1.0%, and such a form of another defect in 2.4%. That test covered only neutral states. r²SCAN+rVV10 relaxed the lowest few at each charge in the main cell of 108 sites at Γ, and HSE06, which has no dispersion here, relaxed the lowest few of those, and each charge's shape at the next. r²SCAN+rVV10 also tried HSE06's lowest. rev-vdW-DF2 relaxed only r²SCAN+rVV10's lowest, or failing that HSE06's. Each of these three functionals has its own lattice, which is held. Forces were brought under 0.025 eV/Å. The charges from −2 to +2 were tried. The screened hybrid is a single point on HSE06's structure. It is r²SCAN with a share of exact exchange that follows the sheet's calculated screening, from 7% at short range to 100% at long range. Spin–orbit coupling is only in the values that name it, which are single points with any moment along the normal. Each listed charge's lowest state in the main cell was tested by our DFT code's search for lower electronic states. A charged cell is corrected to a lone defect by our own form of the dielectric-slab correction (after Komsa and others, Phys. Rev. X 4, 031044), with r²SCAN+rVV10's static polarisabilities and the far atoms' potentials.", "lab_check_and_known_error": "This kind missed its lab check for levels, sites and ionisation energies, and passed it for the type of doping. The levels were measured by tunnelling in Mo and W dichalcogenides on substrates, while these sheets are free, and are themselves uncertain by 0.1 to 0.35 eV. With spin–orbit shifts added, HSE06's one-electron levels missed 21 measured depths by 0.30 eV on average (14% of the gap, against a mark of 10%), mostly by being shallower, and ordered 87% of clearly different pairs rightly. Its charge transition levels missed 12 by 0.29 eV (15%), the screened hybrid's by 0.27 (14%), and both ordered only 55% rightly. HSE06 had the measured type of doping in 24 of 26 cases, and the site, shape or spin in 10 of 14, some of them measured on thicker crystals, and two hosts' ionisation energies missed by 3% on average. Before doubtful measurements were set aside those were 25 of 29, 10 of 15 and, for three hosts, 6%. No formation energy was checked against a measurement. In r²SCAN+rVV10, and mostly in Mo and W dichalcogenides, a cell about twice as large moved formation energies and levels by 0.02 eV on average (under 1% of the mean energy or gap), though a shallow carrier's can move by 0.2. In that functional VASP repeated 49 formation energies to 0.02 eV on average (0.7% of their mean size), and 99 levels to under 0.01 eV (0.3% of the gap). In 59 cases from across this kind, a search with three times the starts found an HSE06 state that was over 0.1 eV lower (4% of a typical gap) at 10 of 195 charges, by up to 0.85 eV, though at none in a Mo or W dichalcogenide.", "definitions": "A defect counts as named while its guests stay near their sites and no other atom leaves its own by most of a bond. Other defects of the same atoms, such as swaps, weren't searched in full. Charge transition levels are thermodynamic, between the lowest shapes and spins found at each charge, and include the weakly screened energy of charging a sheet in vacuum. Of the band gaps, only the screened hybrid's and G₀W₀'s have that energy too, so a level just beyond another method's edge (a negative depth) can be inside a free sheet's gap. The screened hybrid's depths can be a few tenths of an eV too large, as its gap is mostly wider than G₀W₀'s and lacks spin–orbit coupling. A substrate or a dielectric would narrow the gap, and make donors and acceptors shallower. A carrier spreads over the cell if its mean weight on the outer half of the atoms is over 60% of that on all. A charge that is only such a carrier isn't counted, and a method that doesn't hold a charge has no value for its levels. A defect that is positive at mid-gap acts as a donor, and one that is negative as an acceptor, while a neutral one may still be a deep trap. There two charges are given where a level lies within 0.1 eV, and a neutral defect's spread carrier counts as given up. The screening length is 2π times the in-plane polarisability. One-electron levels are Kohn–Sham eigenvalues above that method's valence band, aligned by the far atoms with no charge correction. They're among the ten bands on either side of the last filled one, less those that spread over the cell. Without spin or spin–orbit coupling each holds two electrons. HSE06's solid reservoirs have r²SCAN+rVV10's cells, which are scaled to its own minimum unless they hold layers, chains or molecules. In a limit that is rich in one of the host's elements, the monolayer sets the other's, and no further compound is considered. A method in which the monolayer is unstable against its elements has no such limits. Heights count from the bent sheet, and nearest atoms are in Å from the defect's middle, with z along the normal. Moments are Hirshfeld's. A small v is a vacancy.", "notes": ["v_Zr–H_ad(+1) is counted, in r²SCAN+rVV10 and the runs that start from it, with another shape. There: One Se lies 0.16 Å along the normal and 0.87 Å sideways from a site of Zr, with 2 Se at 2.42 Å and 2 Zr at 3.29 Å. From it, that site's other neighbours are 3 Se at 3.17 (×2) and 3.43 Å. One H lies 1.05 Å beyond the sheet's outer plane of atoms, leaning from its nearest atom, with 1 Se at 1.47 Å. A site of Se is empty, and around it Zr–Zr is 4.12 Å, against 3.79 Å in the perfect sheet. The two sites are 2.69 Å apart. The sheet bends by 0.2 Å across the cell.", "v_Zr–H_ad(+1) bends or strains the whole cell, so its energy depends on the cell's size.", "v_Zr–H_ad(0) is counted, in r²SCAN+rVV10 and the runs that start from it, with another shape. There: One H lies 0.99 Å beyond the sheet's outer plane of atoms, leaning from its nearest atom, with 1 Se at 1.47 Å. A site of Zr is empty, and around it Se–Se is 2.39, 3.56, 3.59, 3.63, 3.65, 3.70 (×2), 3.71, 3.92, 4.03 (×2) and 4.04 Å, against 3.79 and 3.82 Å in the perfect sheet. Of the host's atoms, these have drawn together: Se–Se from 3.82 to 2.39 Å. The sheet bends by 0.3 Å across the cell.", "At the charge +2, r²SCAN+rVV10 didn't hold a further hole at the defect."], "host_values": {"lattice_constants_Å": {"HSE06": [3.792], "r²SCAN+rVV10": [3.793], "rev-vdW-DF2": [3.777]}, "bonds_in_HSE06_Å": {"Zr–Se": [2.69]}, "band_gap_eV": {"HSE06": 1.21, "screened hybrid": 1.82, "r²SCAN+rVV10": 0.84, "rev-vdW-DF2": 0.46, "r²SCAN+rVV10 with spin–orbit coupling": 0.69, "G₀W₀ from r²SCAN, on HSE06's structure": 1.74}, "valence_band_from_the_vacuum_eV": {"HSE06": -6.18, "screened hybrid": -6.5, "r²SCAN+rVV10": -5.99, "rev-vdW-DF2": -5.76, "r²SCAN+rVV10 with spin–orbit coupling": -5.83}, "static_screening_length_in_r²SCAN+rVV10_Å": 169.1, "carriers_trapped_by_the_perfect_sheet": {"about": "In the same cells and methods, the sheet with no defect was searched for a pair of holes or of electrons that traps itself, from joined atoms and broken bonds, and in HSE06 for a single carrier, from a few distortions. A positive depth means that they are lower trapped than in the band, and a negative one that the state is metastable. No barrier to trapping was calculated, and none of this was checked against a measurement.", "states": [{"carriers": "two holes", "structure_in_HSE06": "Of the host's atoms, these have drawn together: Se–Se from 3.79 to 2.39 Å. Of the host's atoms, these have drawn apart: Se–Zr from 2.69 to 3.69 Å (×2). The sheet bends by 0.3 Å across the cell.", "transition": "(+2/0)", "above_the_valence_band_eV": {"HSE06": -0.48, "screened hybrid": -0.25, "r²SCAN+rVV10": -0.73}}]}, "formation_energy_eV_per_formula_unit": {"HSE06": -4.71, "r²SCAN+rVV10": -4.49, "rev-vdW-DF2": -3.9}}, "formation_energy_when_neutral_eV": {"caution": "Some of these results are doubtful; see the notes after them.", "from H₂ gas and hcp Zr": {"HSE06": 6.68, "r²SCAN+rVV10": 6.62, "rev-vdW-DF2": 5.75}, "on the two limits": "They are lower bounds, since a guest's own compounds with the host's elements may form first, which can raise them by several eV.", "Zr-rich, with H from H₂ gas": {"HSE06": 6.68, "r²SCAN+rVV10": 6.62, "rev-vdW-DF2": 5.75}, "Se-rich, with H from H₂ gas": {"HSE06": 1.98, "r²SCAN+rVV10": 2.13, "rev-vdW-DF2": 1.85}, "notes_on_the_results": {"caution": ["The defect overlaps its images, so this value depends on the cell's size. In r²SCAN+rVV10 it moves by +0.32 eV from Γ to the zone's boundary. In r²SCAN+rVV10 and rev-vdW-DF2 a carrier spreads over the cell, unlike in HSE06. At the charge 0, r²SCAN+rVV10 has another shape or spin than HSE06, and rev-vdW-DF2 starts from that."]}}, "energy_to_part_it_into_its_two_neutral_defects_eV": {"HSE06": 0.81, "r²SCAN+rVV10": 0.92, "rev-vdW-DF2": 0.89}, "charge_with_the_Fermi_level_at_mid_gap": {"HSE06": "+1 or -1", "screened hybrid": "-1", "r²SCAN+rVV10": "-1", "rev-vdW-DF2": "+1 or -1"}, "charges_stable_within_the_gap": {"HSE06": [1, -1], "screened hybrid": [1, -1]}, "charge_transition_levels": [{"transition": "(+1/0)", "caution": "Some of these results are doubtful; see the notes after them.", "from_the_vacuum_eV": {"HSE06": -5.31, "screened hybrid": -5.46, "r²SCAN+rVV10": -5.5, "rev-vdW-DF2": -5.57, "r²SCAN+rVV10 with spin–orbit coupling": -5.62}, "above_the_valence_band_eV": {"HSE06": 0.87, "screened hybrid": 1.04, "r²SCAN+rVV10": 0.48, "rev-vdW-DF2": 0.19, "r²SCAN+rVV10 with spin–orbit coupling": 0.21}, "below_the_conduction_band_eV": {"HSE06": 0.33, "screened hybrid": 0.78, "r²SCAN+rVV10": 0.36, "rev-vdW-DF2": 0.27, "r²SCAN+rVV10 with spin–orbit coupling": 0.48}, "notes_on_the_results": {"caution": ["In r²SCAN+rVV10, rev-vdW-DF2 and r²SCAN+rVV10 with spin–orbit coupling a carrier spreads over the cell, unlike in HSE06. At the charge +1, r²SCAN+rVV10 has another shape or spin than HSE06, and rev-vdW-DF2 starts from that. At the charge 0, r²SCAN+rVV10 has another shape or spin than HSE06, and rev-vdW-DF2 starts from that. In HSE06 the charge 0 is never the lowest (negative U)."]}}, {"transition": "(0/-1)", "caution": "Some of these results are doubtful; see the notes after them.", "from_the_vacuum_eV": {"HSE06": -5.94, "screened hybrid": -5.98, "r²SCAN+rVV10": -5.86, "rev-vdW-DF2": -5.66, "r²SCAN+rVV10 with spin–orbit coupling": -5.73}, "above_the_valence_band_eV": {"HSE06": 0.24, "screened hybrid": 0.52, "r²SCAN+rVV10": 0.13, "rev-vdW-DF2": 0.11, "r²SCAN+rVV10 with spin–orbit coupling": 0.1}, "below_the_conduction_band_eV": {"HSE06": 0.96, "screened hybrid": 1.3, "r²SCAN+rVV10": 0.71, "rev-vdW-DF2": 0.35, "r²SCAN+rVV10 with spin–orbit coupling": 0.59}, "notes_on_the_results": {"caution": ["The defect overlaps its images, so this value depends on the cell's size. In r²SCAN+rVV10 it moves by -0.18 eV from Γ to the zone's boundary. In r²SCAN+rVV10, rev-vdW-DF2 and r²SCAN+rVV10 with spin–orbit coupling a carrier spreads over the cell, unlike in HSE06. At the charge 0, r²SCAN+rVV10 has another shape or spin than HSE06, and rev-vdW-DF2 starts from that. In HSE06 the charge 0 is never the lowest (negative U)."]}}, {"transition": "(-1/-2)", "caution": "Some of these results are doubtful; see the notes after them.", "from_the_vacuum_eV": {"HSE06": -4.41, "screened hybrid": -4.61, "r²SCAN+rVV10": -4.77, "rev-vdW-DF2": -4.93, "r²SCAN+rVV10 with spin–orbit coupling": -4.9}, "above_the_valence_band_eV": {"HSE06": 1.77, "screened hybrid": 1.88, "r²SCAN+rVV10": 1.22, "rev-vdW-DF2": 0.83, "r²SCAN+rVV10 with spin–orbit coupling": 0.93}, "below_the_conduction_band_eV": {"HSE06": -0.56, "screened hybrid": -0.06, "r²SCAN+rVV10": -0.38, "rev-vdW-DF2": -0.37, "r²SCAN+rVV10 with spin–orbit coupling": -0.24}, "notes_on_the_results": {"caution": ["A carrier spreads over the cell at one of the two charges, so this value depends on the cell's size. In r²SCAN+rVV10 it moves by +0.01 eV from Γ to the zone's boundary. At the charge -2 the carrier is lower when spread over the cell in HSE06, where a higher state that holds it is counted."]}}, {"transition": "(+1/-1)", "caution": "Some of these results are doubtful; see the notes after them.", "from_the_vacuum_eV": {"HSE06": -5.62, "screened hybrid": -5.72, "r²SCAN+rVV10": -5.68, "rev-vdW-DF2": -5.61, "r²SCAN+rVV10 with spin–orbit coupling": -5.68}, "above_the_valence_band_eV": {"HSE06": 0.56, "screened hybrid": 0.78, "r²SCAN+rVV10": 0.31, "rev-vdW-DF2": 0.15, "r²SCAN+rVV10 with spin–orbit coupling": 0.15}, "below_the_conduction_band_eV": {"HSE06": 0.65, "screened hybrid": 1.04, "r²SCAN+rVV10": 0.53, "rev-vdW-DF2": 0.31, "r²SCAN+rVV10 with spin–orbit coupling": 0.53}, "notes_on_the_results": {"caution": ["At the charge +1, r²SCAN+rVV10 has another shape or spin than HSE06, and rev-vdW-DF2 starts from that."]}}], "agreement_of_the_methods": "HSE06, r²SCAN+rVV10 and rev-vdW-DF2 agree on the sign of the formation energy from the elements, and span 0.93 eV, or 14% of the largest. HSE06, screened hybrid, r²SCAN+rVV10 and rev-vdW-DF2 agree on its charge at mid-gap, though a level lies close to there. From the vacuum, the 4 functionals' (+1/0) levels span 0.26 eV, or 22% of HSE06's gap. From the vacuum, the 4 functionals' (0/-1) levels span 0.32 eV, or 27% of HSE06's gap. From the vacuum, the 4 functionals' (-1/-2) levels span 0.52 eV, or 43% of HSE06's gap. From the vacuum, the 4 functionals' (+1/-1) levels span 0.11 eV, or 9% of HSE06's gap.", "states": [{"charge": 1, "method": "HSE06", "net_spin_μB": 0, "structure": "One H lies 1.87 Å along the normal and 1.10 Å sideways from a site of Zr, with 1 Se at 1.48 Å. From it, that site's other neighbours are 5 Se at 2.80 (×2), 3.27 (×2) and 5.41 Å. Around a taken site of Zr, Se–Se has closed from 3.79 to 3.31 Å. Of the host's atoms, these have drawn together: Se–Se from 3.82 to 2.38 Å (×2). The sheet bends by 0.5 Å across the cell.", "Bader_charges_e": ["H -0.05"], "one_electron_levels_in_the_gap_eV": {"HSE06": [], "r²SCAN+rVV10 with spin–orbit coupling": []}, "charge_correction_eV": 0.41, "nearest_atoms": ["H 0.48 -0.27 1.99", "Se 1.73 -1.00 2.29", "Se 1.03 1.32 -0.81", "Se -0.63 -1.55 -0.82", "Se -2.06 -0.82 0.94", "Se -0.32 2.19 0.95", "Se -2.52 1.46 -2.16", "Zr 3.36 0.34 0.46", "Zr 1.39 -3.08 0.46", "Zr -2.36 3.48 -0.62", "Zr -4.19 0.30 -0.62", "Se 3.30 2.67 1.75", "Se -0.66 -4.19 1.75", "Zr -2.53 -3.27 -0.03", "Zr 1.56 3.83 -0.03"], "next_states_found": [{"higher_by_eV": {"HSE06": 0.05}, "net_spin_μB": 0, "structure": "One Se lies 0.16 Å along the normal and 0.91 Å sideways from a site of Zr, with 2 Se at 2.39 Å and 2 Zr at 3.27 Å. From it, that site's other neighbours are 3 Se at 3.23 (×2) and 3.47 Å. One H lies 1.04 Å beyond the sheet's outer plane of atoms, leaning from its nearest atom, with 1 Se at 1.47 Å. A site of Se is empty, and around it Zr–Zr is 4.14 Å, against 3.79 Å in the perfect sheet. The two sites are 2.69 Å apart. The sheet bends by 0.2 Å across the cell."}]}, {"charge": 0, "method": "HSE06", "net_spin_μB": 1, "structure": "One H lies 1.77 Å along the normal and 1.11 Å sideways from a site of Zr, with 1 Se at 1.47 Å. From it, that site's other neighbours are 5 Se at 2.69, 3.09, 3.12, 3.63 and 5.18 Å. Of the host's atoms, these have drawn together: Se–Se from 3.82 to 2.37 Å. The sheet bends by 0.4 Å across the cell.", "largest_moments_μB": ["Se 0.59", "Se 0.20"], "Bader_charges_e": ["H -0.05"], "one_electron_levels_in_the_gap_eV": {"HSE06": ["0.67: down, empty, 82% on Se, 17% on Zr"], "r²SCAN+rVV10 with spin–orbit coupling": []}, "nearest_atoms": ["H -0.49 -0.26 1.83", "Se -1.76 -0.95 2.12", "Se 0.62 -1.48 -0.82", "Se 2.01 -0.76 0.97", "Se -1.36 1.28 -1.34", "Se 0.58 2.59 1.32", "Se 2.51 1.45 -2.03", "Zr -3.27 0.36 0.14", "Zr -1.41 -3.08 0.36", "Zr 2.38 3.48 -0.49", "Zr 4.24 0.33 -0.53", "Zr -1.41 3.54 -0.14", "Se -3.26 2.56 1.61", "Zr 2.51 -3.23 0.01", "Se 0.62 -4.18 1.73"], "next_states_found": [{"higher_by_eV": {"HSE06": 0.02}, "net_spin_μB": 1, "structure": "One Se lies 1.20 Å inwards and 0.74 Å sideways from a site of Se, with 1 Se at 2.37 Å and 2 Zr at 2.76 and 2.93 Å. One H lies 0.99 Å beyond the sheet's outer plane of atoms, leaning from its nearest atom, with 1 Se at 1.47 Å. A site of Zr is empty, and around it Se–Se is 3.75, 3.77, 3.87 (×2), 3.90 (×2), 3.97 and 4.03 Å, against 3.79 and 3.82 Å in the perfect sheet. The two sites are 2.69 Å apart. The sheet bends by 0.2 Å across the cell."}, {"higher_by_eV": {"HSE06": 0.09}, "net_spin_μB": 1, "structure": "One H lies 0.99 Å beyond the sheet's outer plane of atoms, leaning from its nearest atom, with 1 Se at 1.47 Å. A site of Zr is empty, and around it Se–Se is 2.38, 3.58, 3.62, 3.64, 3.67, 3.72 (×3), 3.95, 4.04 (×2) and 4.07 Å, against 3.79 and 3.82 Å in the perfect sheet. Of the host's atoms, these have drawn together: Se–Se from 3.82 to 2.38 Å. The sheet bends by 0.3 Å across the cell."}]}, {"charge": -1, "method": "HSE06", "net_spin_μB": 0, "structure": "One H lies 0.95 Å beyond the sheet's outer plane of atoms, leaning from its nearest atom, with 1 Se at 1.47 Å. A site of Zr is empty, and around it Se–Se is 2.38, 3.60, 3.63, 3.67 (×2), 3.73 (×3), 3.98, 4.05 (×2) and 4.07 Å, against 3.79 and 3.82 Å in the perfect sheet. Of the host's atoms, these have drawn together: Se–Se from 3.82 to 2.38 Å. The sheet bends by 0.4 Å across the cell.", "Bader_charges_e": ["H -0.06"], "one_electron_levels_in_the_gap_eV": {"HSE06": [], "r²SCAN+rVV10 with spin–orbit coupling": []}, "charge_correction_eV": 0.4, "nearest_atoms": ["H -1.52 -0.77 2.39", "Se -0.47 -0.31 1.47", "Se 1.68 2.55 0.91", "Se 3.00 1.80 -0.92", "Se 1.57 -1.47 -1.42", "Se -4.13 -0.27 1.36", "Se -0.52 1.87 -1.96", "Se -2.31 -3.59 1.50", "Se 3.55 -0.49 1.97", "Zr -2.23 0.81 -0.41", "Zr -0.30 -2.53 -0.16", "Zr 3.34 -2.42 0.25", "Zr 5.22 0.71 0.51", "Zr -0.39 3.98 -0.50", "Se -2.15 2.95 1.24", "Zr 3.53 4.25 0.00", "Zr -4.15 -2.51 -0.10", "Se 1.40 -3.65 1.63"], "next_states_found": [{"higher_by_eV": {"HSE06": 0.08}, "net_spin_μB": 0, "structure": "One H lies 1.66 Å along the normal and 1.11 Å sideways from a site of Zr, with 1 Se at 1.48 Å. From it, that site's other neighbours are 5 Se at 2.76, 2.94, 3.07, 3.72 and 5.01 Å. Of the host's atoms, these have drawn together: Se–Se from 3.82 to 2.38 Å. The sheet bends by 0.3 Å across the cell."}, {"higher_by_eV": {"HSE06": 1.3}, "net_spin_μB": 2, "structure": "One H lies 0.98 Å beyond the sheet's outer plane of atoms, leaning from its nearest atom, with 1 Se at 1.47 Å. A site of Zr is empty, and around it Se–Se is 3.80 (×2), 3.86, 3.92 (×4), 3.94 (×4) and 4.07 Å, against 3.79 and 3.82 Å in the perfect sheet."}]}, {"charge": -2, "method": "HSE06", "net_spin_μB": 1, "structure": "One H lies 0.95 Å beyond the sheet's outer plane of atoms, leaning from its nearest atom, with 1 Se at 1.47 Å. A site of Zr is empty, and around it Se–Se is 3.81 (×2), 3.87, 3.92 (×4), 3.95 (×4) and 4.09 Å, against 3.79 and 3.82 Å in the perfect sheet.", "Bader_charges_e": ["H -0.08"], "holes_spread_over_the_cell": 1, "one_electron_levels_in_the_gap_eV": {"HSE06": [], "r²SCAN+rVV10 with spin–orbit coupling": []}, "charge_correction_eV": 1.73, "nearest_atoms": ["H -1.44 -0.83 2.46", "Se -0.46 -0.27 1.53", "Se -0.48 1.95 -1.57", "Se 1.46 -1.40 -1.57", "Se 3.44 1.99 -1.56", "Se 3.48 -0.35 1.63", "Se 1.44 3.19 1.63", "Se -4.22 -0.24 1.51", "Se -2.32 -3.54 1.51", "Zr -2.28 0.91 -0.20", "Zr -0.35 -2.44 -0.20", "Zr 5.10 0.84 0.02", "Zr 3.28 3.99 0.01", "Zr -0.36 4.02 0.04", "Zr 3.30 -2.33 0.04", "Zr -4.19 -2.42 -0.01", "Se -2.39 3.00 1.51", "Se 1.40 -3.58 1.52"]}], "lowest_neutral_shapes_of_the_search": [{"method": "r²SCAN+rVV10, roughly, in the small cell", "above_the_lowest_eV": 0.0, "net_spin_μB": 1, "structure": "One Se lies 1.19 Å inwards and 0.76 Å sideways from a site of Se, with 1 Se at 2.38 Å and 2 Zr at 2.76 and 2.93 Å. One H lies 0.99 Å beyond the sheet's outer plane of atoms, leaning from its nearest atom, with 1 Se at 1.47 Å. A site of Zr is empty, and around it Se–Se is 3.66, 3.74, 3.85 (×2), 3.89 (×2), 3.91 and 4.01 Å, against 3.79 and 3.82 Å in the perfect sheet. The two sites are 2.69 Å apart. The sheet bends by 0.2 Å across the cell."}, {"method": "r²SCAN+rVV10, roughly, in the small cell", "above_the_lowest_eV": 0.06, "net_spin_μB": 1, "structure": "One H lies 1.71 Å along the normal and 1.14 Å sideways from a site of Zr, with 1 Se at 1.48 Å. From it, that site's other neighbours are 5 Se at 2.70, 2.94, 3.09, 3.66 and 5.05 Å. Of the host's atoms, these have drawn together: Se–Se from 3.82 to 2.38 Å. The sheet bends by 0.2 Å across the cell."}, {"method": "r²SCAN+rVV10, roughly, in the small cell", "above_the_lowest_eV": 0.06, "net_spin_μB": 1, "structure": "One Se lies 0.29 Å along the normal and 1.26 Å sideways from a site of Zr, with 1 Se at 2.34 Å and 2 Zr at 2.75 and 2.93 Å. From it, that site's other neighbours are 4 Se at 3.06, 3.48, 3.56 and 3.62 Å. One H lies 1.04 Å beyond the sheet's outer plane of atoms, leaning from its nearest atom, with 1 Se at 1.47 Å. A site of Se is empty, and around it Zr–Zr is 4.27 Å, against 3.79 Å in the perfect sheet. The two sites are 2.69 Å apart."}, {"method": "r²SCAN+rVV10, roughly, in the small cell", "above_the_lowest_eV": 0.07, "net_spin_μB": 1, "structure": "One H lies 1.21 Å beyond the sheet's outer plane of atoms, leaning from its nearest atom, with 1 Se at 1.47 Å. A site of Zr is empty, and around it Se–Se is 2.38, 3.48 (×2), 3.56, 3.60, 3.62, 3.69, 3.72, 3.93, 3.97 and 4.00 (×2) Å, against 3.79 and 3.82 Å in the perfect sheet. Of the host's atoms, these have drawn together: Se–Se from 3.82 to 2.38 Å. The sheet bends by 0.2 Å across the cell."}], "run_times": ["r²SCAN+rVV10 single point in our DFT code (36 atoms): 15 s on 4 vCPUs (AMD EPYC).", "r²SCAN+rVV10 rough relaxations of the search, up to eight in turn, in our DFT code, 20 runs (36 atoms): 53 to 1,565 s each on 4 vCPUs (AMD EPYC 9755).", "relaxations with a learned potential, and not DFT (36 atoms): 6 s on one shared H100.", "r²SCAN+rVV10 single point in our DFT code, 6 runs (108 atoms): 99 to 374 s each on 16 vCPUs (AMD EPYC, AMD EPYC 9755).", "r²SCAN+rVV10 relaxation in our DFT code, 14 runs (108 atoms): 272 to 1,376 s each on 16 vCPUs (AMD EPYC 9755, Intel Xeon 6975P-C).", "HSE06 single point in our DFT code (108 atoms): 17 s on one H200.", "HSE06 relaxation in our DFT code, 14 runs (108 atoms): 21 to 36 s each on one H100.", "HSE06 search for a lower electronic state in our DFT code, 7 runs (108 atoms): 49 to 101 s each on one H100.", "r²SCAN+rVV10 search for a lower electronic state in our DFT code, 4 runs (108 atoms): 577 to 1,206 s each on 16 vCPUs (AMD EPYC 9755).", "r²SCAN+rVV10 search for a lower electronic state in our DFT code, in which at least one calculation stopped for want of memory, 3 runs (108 atoms): 542 to 1,250 s each on 16 vCPUs (AMD EPYC 9755).", "r²SCAN+rVV10 search for a lower electronic state in our DFT code, 3 runs (108 atoms): 20 to 26 s each on one H100.", "screened hybrid single point in our DFT code (108 atoms): 40 s on one H200.", "screened hybrid single point with a search for a lower electronic state in our DFT code, 4 runs (108 atoms): 73 to 270 s each on one H100.", "rev-vdW-DF2 single point in our DFT code (108 atoms): 76 s on 16 vCPUs (AMD EPYC).", "rev-vdW-DF2 relaxation with a search for a lower electronic state in our DFT code, 4 runs (108 atoms): 334 to 894 s each on 16 vCPUs (AMD EPYC 9755).", "r²SCAN+rVV10 spin–orbit single point in our DFT code (108 atoms): 14 s on one H200.", "r²SCAN+rVV10 spin–orbit single point with a search for a lower electronic state in our DFT code, 4 runs (108 atoms): 30 to 86 s each on one H100."]}